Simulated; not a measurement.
{"formula": "SrCa2Sb2", "space_group": "P-3m1", "property": "relaxed structure and formation energy", "method": {"name": "r²SCAN+rVV10", "program": "dft", "known_error": "On compounds with a large volume per atom in our tests, it missed measured formation enthalpies by 0.06 eV per atom and volumes by 1.7% on average. Its competing phases and elements may have used one too. Put on one zero, their energies agreed within 0.13 meV per atom in nine of ten, but about one magnetic run in fifty ended in another state."}, "notes": ["A learned potential took the relaxation's first steps, and DFT finished it. No distortion of lower symmetry was looked for, except any that an order of spins or orbitals brings, so the crystal may be unstable against one.", "The values with spin–orbit coupling rest on a further run, with no atom moved. All the others leave it out.", "The hull is built from a list of measured and predicted phases of these elements, in the same method. Most of those were relaxed by a learned potential and then loosely by DFT, which in a few left the potential's cell as it was.", "Our list of phases has no other structure of this formula, so none was compared.", "The gap in r²SCAN+rVV10 is typically 20 to 30% too narrow, by our tests."], "structure": {"cell": {"a": 5.117, "c": 7.925}, "sites": [["Sr", "1a", 0, 0, 0], ["Ca", "2d", "1/3", "2/3", 0.3538], ["Sb", "2d", "1/3", "2/3", 0.7624]], "relaxed_in": "r²SCAN+rVV10", "before_relaxation": {"source": "a calculated one, made by putting other elements into a structure from the Materials Project or the Crystallography Open Database and relaxing it with the learned potential PET-OMat", "space_group": "P-3m1", "cell": {"a": 5.168, "c": 7.968}, "sites": [["Sr", "1a", 0, 0, 0], ["Ca", "2d", "1/3", "2/3", 0.3526], ["Sb", "2d", "1/3", "2/3", 0.7631]]}}, "values": {"formation_energy_eV_per_atom": -1.244, "energy_above_hull_meV_per_atom": 0, "cohesive_energy_eV_per_atom": 3.64, "band_gap_eV": 1.49, "gap_is_direct": false, "least_direct_gap_eV": 2.18, "density_g_per_cm3": 3.8, "volume_Å3_per_atom": 35.94, "magnetic_order": "none", "formation_energy_with_spin_orbit_eV_per_atom": -1.244, "band_gap_with_spin_orbit_eV": 1.42, "least_direct_gap_with_spin_orbit_eV": 2.11, "dimensions_of_bonding": 3, "is_polar": false, "nearest_neighbours_Å": {"Ca–Sb": 3.09, "Sr–Sb": 3.5}, "neighbours": {"Sr": "6 Sb at 3.50 Å and 6 Ca at 4.07 Å", "Ca": "4 Sb (3 at 3.09 and 1 at 3.24 Å), 3 Ca at 3.75 Å and 3 Sr at 4.07 Å", "Sb": "4 Ca (3 at 3.09 and 1 at 3.24 Å) and 3 Sr at 3.50 Å"}, "lowest_mixture_of_other_formulas": [{"formula": "Ca16Sb11", "space_group": "P-42_1m", "share_of_atoms": 0.514, "formation_energy_eV_per_atom": -1.224, "structure_is_from": "Alexandria"}, {"formula": "Sr3Sb2", "space_group": "Pnma", "share_of_atoms": 0.333, "formation_energy_eV_per_atom": -1.257, "structure_is_by_analogy": true}, {"formula": "Ca5Sb3", "space_group": "Pnma", "share_of_atoms": 0.152, "formation_energy_eV_per_atom": -1.196, "structure_is_from": "the Materials Project"}], "energy_above_that_mixture_meV_per_atom": -13}, "notes_on_the_results": {"notes": ["The formation energy is relative to fcc Sr (ferromagnetic in r²SCAN+rVV10, unlike the real metal; the moments lower it by about 8 meV per atom), fcc Ca and rhombohedral Sb.", "The relaxed crystal is itself among the listed phases, one built by analogy with a form of SrMg₂Sb₂.", "No moments survive from a start with parallel spins.", "The band gap is indirect, from Γ to M. The least direct gap lies at M."]}, "run_times": {"relaxation_and_ground_state": ["The learned potential PET-MAD, first guess at the structure, which DFT may not use (5 atoms): 11 s on 4 vCPUs (AMD EPYC).", "r²SCAN+rVV10 single point, 2 runs (5 atoms): 4 s (36 k-points) and 8 s (75 k-points, spin-polarised) on 4 vCPUs (AMD EPYC).", "r²SCAN+rVV10 relaxation (5 atoms, 75 k-points, 6 steps): 10 s on 4 vCPUs (AMD EPYC).", "r²SCAN+rVV10 relaxation (5 atoms, 288 k-points, 2 steps): 4 s on 16 vCPUs (AMD EPYC).", "r²SCAN+rVV10 single point with band energies, 2 runs (5 atoms, 75 k-points): 8 s (bands at 60 k-points) and 8 s (bands at 24 k-points) on 4 vCPUs (AMD EPYC).", "r²SCAN+rVV10+SOC single point with band energies (5 atoms, 36 k-points, bands at 10 k-points): 7 s on 4 vCPUs (AMD EPYC).", "Together these used 4.8 vCPU-minutes."]}}